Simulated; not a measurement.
{"film": "amorphous In–Ga–Zn oxide (In:Ga:Zn = 2:1:2)", "defect": "an oxygen vacancy", "method": "Plane-wave PAW DFT in VASP 6.6.1, with the potentials In_d, Ga_d_GW, Zn, O and H, at 450 eV, in a periodic amorphous cell of about 72 metal atoms, made self-consistent at the one k-point (¼, ¼, ¼). Each run begins with a rough one in PBEsol, which in a charged cell gives a BRMIX warning, as it starts from neutral atoms. Every run is a single point at a structure that r²SCAN relaxed in our DFT code, in a cell that a learned potential had quenched. A defect's structure is a minimum from a search about one site. It needn't be the lowest there, nor its charge the stable one. The cell has one defect for about 100 O, and a uniform background cancels any charge. Its O are matched to the perfect film's by the least movement, which also names any vacant site, and a distance from the defect is from the nearest of that site and its H. r²SCAN and LAK are meta-GGAs, and HSE06 is a screened hybrid. A quadrupole coupling, as NMR sees it, is C_Q = eQV_zz/h, where V_zz is the largest principal value in size of the electric field gradient at the nucleus, with the atoms at rest and no spin. η is that tensor's asymmetry, from 0 to 1, and near 1 the sign of C_Q means little. Q is 2.85783 for ²H, −25.58 for ¹⁷O, 772 for ¹¹⁵In, 107 for ⁷¹Ga and 122 for ⁶⁷Zn, in mb (Pyykkö, Mol. Phys. 116, 1328, 2018), the last good to 8%. The cores are frozen, so their polarisation is left out. The atoms described are any H, any hydroxyl's O, the nearest metal to any H on metal and, where electrons are trapped, the nearby metal or pair of metals whose spheres gain most s electrons in r²SCAN. Beside an H, those must also match the metals that hold the electrons in our DFT code. If that leaves no O or no metal, the most changed one is added, which is that within 4 Å whose 1s level the defect moves most, up or down. In, Ga and Zn count as bonded to O within 2.65, 2.35 and 2.5 Å, and to H within 2.45, 2.2 and 2.25, and H to O within 1.3.", "film's_making": "The film is modelled by 7 cubic, periodic and stoichiometric cells of 161 atoms, with no surface and no hydrogen of their own. A learned potential cooled each from a melt, at 10 K/ps from 1,900 to 700 K, at no pressure. 1 more of this film's cells was dropped for beginning to crystallise. r²SCAN relaxed the cells to zero pressure, though a cube keeps a shear stress of about 1 GPa, and aged them: it put a vacancy (neutral, and +2) or a proton at each O, or a hydride beside each metal atom, relaxed, undid that and relaxed again, and kept any form that was over 0.04 eV lower with no O–O or metal–metal bond. A wider search can still find lower ones. A sputtered or ALD film isn't made so, and its structure may differ.", "known_errors": "Against PySCF's r²SCAN with all electrons in 11 small molecules, the gradients at In, Ga and Zn were on average 10 to 12% too small with the usual potentials, and 2 to 4% with semicore ones, which free the next s and p shells. With either they were about 4% too small at O, and 3% too large at H. In four cells of amorphous InGaZnO₄, semicore potentials raised In's by 10%, Ga's by 9% and Zn's by 4%. No value here is corrected for that. In five defects' cells with the usual potentials, a cutoff of 600 eV or four k-points moved an element's in r²SCAN by under 1% on average. No larger cell was tried, and no second code has repeated a film.", "lab_check": "Against seven measured couplings of Zn, Ga and O in crystalline oxides and hydroxides, r²SCAN's median miss was 20%, which misses our bar of 15%, LAK's 20% and HSE06's 18%. r²SCAN's were 20 to 26% too small at three Ga, 43% at the one Zn, and up to 17% too large at three O. With semicore potentials, which we tried afterwards, its median miss was 18%. We found none at In or H, or in a film.", "series": "Quadrupole couplings: oxygen vacancies in amorphous In–Ga–Zn oxide (In:Ga:Zn = 2:1:2)", "cell": {"name": "cell 2, site 97, from a later search", "atoms_with_no_defect": "In28 Ga14 Zn28 O91", "side_Å": 12.71, "film's_density_g/cm³": 6.03}, "charge": "+2", "metals_about_the_vacant_site_in_the_perfect_film": "In2Zn", "atoms_within_4_Å_of_the_defect_or_described_below,_by_their_numbers_in_this_cell,_xyz_in_Å": "the vacant site: 0.00 0.00 0.00; In 1: 0.06 1.20 -1.19; O 80: 0.31 -0.70 -1.74; In 6: 1.09 -2.10 -0.20; O 97: 1.31 2.01 0.41; O 83: 2.12 -0.83 1.13; O 96: -2.02 1.56 -0.77; O 81: -2.39 -0.98 0.98; Zn 53: -2.42 0.95 1.05; Ga 32: 2.69 0.95 1.13; O 110: -0.52 -2.99 1.28; O 70: -1.30 1.83 2.47; Zn 51: 0.22 2.92 1.88; Ga 39: -1.76 -1.98 2.36; O 134: -0.09 3.13 -1.75; Zn 62: 2.06 -0.52 -2.93; O 133: 0.04 -3.40 -1.52; O 94: 2.81 -1.86 -1.60; O 73: 1.67 0.96 3.20; Zn 58: -0.14 0.74 3.72; O 152: 2.44 1.39 -2.68; O 130: -0.73 -1.20 3.69", "nuclei": [{"nucleus": "¹⁷O of atom 97", "is": "the most changed O within 4 Å", "neighbours_(and_how_many_O_each_metal_has)": "Ga at 1.88 Å (5 O), Zn at 2.04 Å (4 O), In at 2.18 Å (4 O), In at 2.25 Å (6 O)", "from_the_defect_Å": 2.43, "in_the_perfect_film": "Ga at 1.80 Å (5 O), Zn at 1.94 Å (4 O), In at 2.08 Å (6 O)", "moved_from_there_Å": 0.67, "in_the_perfect_film_in_r²SCAN": {"C_Q_MHz": -5.47, "η": 0.75}, "C_Q_MHz": {"r²SCAN": 2.75, "LAK": 2.6, "HSE06": 2.9}, "η": {"r²SCAN": 0.42, "LAK": 0.4, "HSE06": 0.43}}, {"nucleus": "¹¹⁵In of atom 1", "is": "the most changed metal within 4 Å", "neighbours": "O at 1.99, 2.02, 2.15 and 2.18 Å; nearest metal Zn at 3.09 Å", "from_the_defect_Å": 1.69, "in_the_perfect_film": "O at 2.02, 2.05, 2.08 and 2.17 Å; nearest metal Zn at 3.09 Å", "moved_from_there_Å": 0.63, "in_the_perfect_film_in_r²SCAN": {"C_Q_MHz": 347, "η": 0.33}, "C_Q_MHz": {"r²SCAN": -446, "LAK": -441, "HSE06": -474}, "η": {"r²SCAN": 0.5, "LAK": 0.49, "HSE06": 0.49}}], "other_atoms_within_4_Å": {"columns": "the atom (and its neighbours), its distance from the defect in Å, C_Q in MHz in the perfect film in r²SCAN, the same here in r²SCAN, LAK and HSE06, and η here in r²SCAN", "rows": ["O 80 (In3Zn, was In2Zn2) 1.90 -3.10 -3.84 -3.43 -4.11 0.90", "In 6 (6 O) 2.37 202 -217 -216 -231 0.75", "O 83 (InGaZn) 2.54 4.06 -4.92 -4.64 -5.20 0.96", "O 96 (InZn3) 2.66 1.76 -2.40 -2.31 -2.43 0.71", "O 81 (GaZn2) 2.76 4.89 4.41 4.12 4.54 0.31", "Zn 53 (4 O, was 5 O) 2.80 6.5 11.3 11.4 11.6 0.80", "Ga 32 (5 O) 3.07 27.1 14.7 15.0 15.2 0.92", "O 110 (In3Ga) 3.29 -1.17 0.99 0.88 1.06 0.88", "O 70 (GaZn3) 3.34 -1.33 1.82 1.74 1.91 0.76", "Zn 51 (4 O) 3.48 -16.4 -14.0 -14.3 -14.4 0.77", "Ga 39 (4 O, was 5 O) 3.55 -16.4 -16.7 -16.8 -17.3 0.70", "O 134 (In2Zn2) 3.59 3.15 2.92 2.81 3.07 1.00", "Zn 62 (4 O, was 5 O) 3.62 -17.9 -21.3 -21.7 -22.2 0.87", "O 133 (In3) 3.72 4.92 2.86 2.53 3.11 0.62", "O 94 (InGaZn2) 3.73 -1.37 -1.70 -1.69 -1.70 0.58", "O 73 (InGaZn2) 3.73 3.51 2.62 2.46 2.74 0.63", "Zn 58 (4 O) 3.80 15.1 -17.2 -17.4 -17.8 0.36", "O 152 (Ga2Zn) 3.88 4.40 4.00 3.76 4.16 0.03", "O 130 (In2GaZn) 3.95 2.69 3.30 3.12 3.40 0.73"]}, "run_times": ["r²SCAN ground state, with core levels and field gradients, in VASP, 2 runs (160 to 161 atoms): 639 to 662 s each on 16 vCPUs (AMD EPYC, Intel Xeon).", "LAK ground state, with core levels and field gradients, in VASP (160 atoms): 633 s on 16 vCPUs (AMD EPYC).", "HSE06 ground state, with core levels and field gradients, in VASP (160 atoms): 3,705 s on 16 vCPUs (AMD EPYC)."]}